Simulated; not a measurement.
{"step": "cyclo[C(CHCH2)CCHCHCH]* + O* → cyclo[C(CHCH2)CCCHCH]* + OH*", "face": "Ru(10-15)", "about": "Part of a network of reactions for the thermal atomic layer deposition of Ru on itself. The slab was cut from the crystal at rev-vdW-DF2's lattice (a = 2.711, c = 4.276 Å), and is 7.2 Å thick, with its lowest 50% of atoms held. It has narrow (0001) terraces, between steps of both close-packed sorts. In rev-vdW-DF2's tests of this slab with Cl, CO and an adatom, a finer k-mesh than the energies' moved an energy of adsorption by up to 0.01 eV (0.6%), a wider cell (where the site was the same) by 0.01 eV (0.6%), and more held layers by 0.13 eV (7.0%), where the percentages are of those energies' mean size.", "method": "Plane-wave PAW DFT in our DFT code. rev-vdW-DF2 made the structures and vibrations, from starts that learned potentials proposed, and r²SCAN+rVV10, optB88-vdW and RPBE are single points on those structures. optB88-vdW is close kin to rev-vdW-DF2, so their agreement shows little, and RPBE has no dispersion, so it binds large fragments too weakly. A star marks what is adsorbed. Each fragment is alone in its cell on a clean face, where a film that grows is crowded and rough. Energies are electronic, with no zero-point energy unless they say so. The slab is Ru80, with its lowest 40 atoms held, in a cell of 1.35 nm² by 22.5 Å, with a dipole correction. Its k-mesh is 2×2 shifted for structures and 3×3 for energies, which are extrapolated from a Gaussian smearing of 0.2 eV. Each energy had a search for lower electronic states. rev-vdW-DF2's also tested for a magnet, and the other methods have spin only where it found one. Wavenumbers are with the slab held still, so by the reduced mass the stretch of a bond to one of its atoms is too low, by up to about half where that atom is much the lighter. Reactants and products are each at their lowest found, and apart, from runs that aren't among those timed here. Atoms count as bonded within 1.22 times the sum of their covalent radii plus 0.1 Å, and hollows of different stacking aren't told apart.", "search": "The learned potential PET-MAD began 18 scans and 40 guesses with the bonds half made, and refined the lowest, which it also tried at 24 other places. Another learned potential climbed from 32 copies of the lowest tops. DFT tried 3 of the lowest paths, and a lower one may exist. Moves between sites and conformers are taken to be faster than the step. One calculator jumped between all these structures, which is the likely cause of any warning on its trajectory's energy.", "known_errors": ["Against 15 barriers of small molecules on Ru, Rh, Ir and NiAl, derived from measurements (three are those of functionals that match molecular beams, one of them RPBE), the mean absolute error was 0.41 eV (46% of the mean size) in rev-vdW-DF2, 0.50 (55%) in r²SCAN+rVV10, 0.35 (39%) in optB88-vdW and 0.16 (18%) in RPBE. On average rev-vdW-DF2 put the 7 from the gas 0.56 eV (77%) too low, the 5 splittings on the surface 0.29 eV (31%) too low and the 3 recombinations 0.28 eV (22%) too high. In rev-vdW-DF2, 29 differences between them of over 0.2 eV (0.87 on average) were 58% off, and 86% had the right sign. So rev-vdW-DF2 missed our pass mark (0.2 eV and 25%, with differences under 50% off and 85% right in sign). RPBE met it. Trends between faces are barely tested. No measured case had a halogen, a precursor or a large ligand, or was on Mo or a silicide.", "A random 162 steps were searched again on PET-MAD alone, about three times as hard and from another seed. In rev-vdW-DF2 its top was over 0.1 eV lower (about 14% of a typical barrier) in 24, and that much higher in 11. Only 10 of the lower ones were converged saddles that lead to the products, and those were at most 0.5 eV lower.", "As a test of the program alone, VASP made r²SCAN+rVV10 single points on the same structures for 1099 steps of smaller fragments without spin. Its barriers differed from our DFT code's by a mean 0.004 eV (0.6% of their mean size), and by at most 0.03."], "outcome": "The top is a saddle that was converged on DFT's forces, with a negative curvature along its mode. DFT relaxations from its two sides gave the structures before and after it. Those could stop at 0.05 eV/Å, so either may be a shelf and no true minimum.", "top_above_the_reactants_eV": {"rev-vdW-DF2": 1.7, "r²SCAN+rVV10": 1.77, "optB88-vdW": 1.74, "RPBE": 1.86, "range": "0.16 eV, 9% of their mean size (0.07 eV without RPBE)"}, "reaction_energy_eV": {"rev-vdW-DF2": 0.43, "r²SCAN+rVV10": 0.51, "optB88-vdW": 0.37, "RPBE": 0.16, "range": "0.35 eV, 95% of their mean size (0.14 eV without RPBE)", "signs": "agree"}, "rates": {"about": "By transition-state theory, at kT/h over the highest in free energy of the top and the two sides, with no tunnelling, diffusion or count of equivalent paths. Where two fragments meet, a constant is per site, and is to be multiplied by both coverages. The adsorbate's atoms vibrate harmonically on a rigid slab, with imaginary modes and those under 50 cm⁻¹ raised to that, which understates the entropy of what is loosely bound.", "°C": [200, 300, 400], "forward": {"rev-vdW-DF2_zero_point_change_to_the_top_eV": -0.15, "rev-vdW-DF2_prefactor_over_the_top_at_300_°C_per_s": "5.3e+12", "log10_rate_constant_per_s": {"rev-vdW-DF2": [-3.8, -0.9, 1.2], "r²SCAN+rVV10": [-4.5, -1.5, 0.7], "optB88-vdW": [-4.3, -1.3, 0.9], "RPBE": [-5.5, -2.3, 0.0], "range": [1.7, 1.4, 1.2], "range_without_RPBE": [0.7, 0.6, 0.5]}}, "backward": {"rev-vdW-DF2_zero_point_change_to_the_top_eV": -0.15, "rev-vdW-DF2_prefactor_over_the_top_at_300_°C_per_s": "1.0e+12", "log10_rate_constant_per_s": {"rev-vdW-DF2": [0.1, 2.2, 3.7], "r²SCAN+rVV10": [0.2, 2.3, 3.7], "optB88-vdW": [-1.0, 1.2, 2.8], "RPBE": [-4.5, -1.6, 0.4], "range": [4.7, 3.9, 3.3], "range_without_RPBE": [1.2, 1.1, 0.9]}}}, "in_rev-vdW-DF2": {"apart": {"cyclo[C(CHCH2)CCHCHCH]*": "C to 1 Ru (×5); C to 3 Ru; C to 2 Ru", "O*": "O to 2 Ru", "cyclo[C(CHCH2)CCCHCH]*": "C to 1 Ru (×5); C to 2 Ru (×2)", "OH*": "O to 2 Ru"}, "along_the_path": {"before": {"eV_against_the_top_on_the_structures_mesh": -1.53, "parting_C8–H9_Å": 1.09, "forming_H9–O14_Å": 4.05, "bonded": "C to 1 Ru (×5); C to 3 Ru; C to 2 Ru; O to 2 Ru"}, "top": {"eV_against_the_top_on_the_structures_mesh": 0.0, "parting_C8–H9_Å": 1.51, "forming_H9–O14_Å": 1.15, "bonded": "C to 1 Ru (×5); C to 3 Ru; C to 2 Ru; O to 2 Ru"}, "after": {"eV_against_the_top_on_the_structures_mesh": -0.11, "parting_C8–H9_Å": 2.11, "forming_H9–O14_Å": 0.99, "bonded": "C to 1 Ru (×5); C to 3 Ru; C to 2 Ru; O to 2 Ru"}}, "at_the_top": {"bonds_to_the_slab_Å": {"C1–Ru(s)": [2.18], "C4–Ru(s)": [2.24], "C6–Ru(s)": [2.36], "C7–Ru(s)": [2.0, 2.34, 2.42], "C8–Ru(s)": [2.26, 2.39], "C10–Ru(s)": [2.16], "C12–Ru(s)": [2.17], "O14–Ru(s)": [1.99, 2.1]}, "own_bonds_Å": {"C1–C4": 1.44, "C4–C6": 1.47, "C6–C7": 1.47, "C7–C8": 1.46, "C8–C10": 1.47, "C6–C12": 1.47, "C10–C12": 1.47, "H9–O14": 1.15}, "bader_charge_e": -1.62, "bader_charges_e": {"C1": -0.17, "C4": -0.09, "C6": -0.1, "C7": -0.32, "C8": -0.37, "C10": -0.15, "C12": -0.15, "O14": -0.96}, "work_function_eV": {"clean": 4.87, "with_it": 4.49}, "d_band_centre_of_the_bonded_atoms_when_clean_eV": -1.45, "largest_move_of_a_slab_atom_Å": 0.16, "wavenumbers_cm-1": "932i 114 133 205 239 279 293 303 345 366 410 464 489 512 559 595 636 705 711 772 806 836 892 917 949 989 1011 1077 1082 1145 1169 1198 1244 1267 1285 1350 1383 2908 2990 3016 3034 3036", "structure_Å": "C1 0.00 0.00 1.51; H2 -0.23 -0.90 2.08; H3 -0.54 0.90 1.85; C4 1.37 0.15 1.08; H5 2.05 -0.67 1.32; C6 2.02 1.46 0.88; C7 1.32 2.64 0.36; C8 2.03 3.85 0.75; H9 1.86 5.35 0.80; C10 3.16 3.40 1.57; H11 3.60 4.01 2.37; C12 3.20 1.93 1.61; H13 3.61 1.38 2.46; O14 1.99 6.48 0.63; Ru(s) 0.02 -0.33 -0.65; Ru(s) 2.10 1.27 -1.47; Ru(s) 1.82 3.97 -1.49; Ru(s) -0.35 2.42 -0.72; Ru(s) 4.22 4.19 -0.13; Ru(s) 4.47 1.54 -0.10; Ru(s) 1.47 6.68 -1.40; Ru(s) 3.76 6.92 -0.15"}}, "run_times": ["a search for a fragment's poses with the learned potential PET-MAD (93 atoms): 734 s on 16 vCPUs (AMD EPYC).", "a search for a step's saddles with the learned potential PET-MAD (94 atoms): 1,343 s on 16 vCPUs (AMD EPYC).", "rev-vdW-DF2 search for a saddle and its ends in our DFT code, with the learned potential PET-MAD choosing the steps, 2 runs (94 atoms): 558 to 2,852 s each on 16 vCPUs (AMD EPYC, Intel Xeon).", "rev-vdW-DF2 relaxation of a slab in our DFT code (80 atoms): 45 s on 16 vCPUs (AMD EPYC).", "rev-vdW-DF2 single point on a slab in our DFT code, with a search for lower electronic states, 3 runs (80 to 94 atoms): 29 to 576 s each on 16 vCPUs (AMD EPYC).", "r²SCAN+rVV10 single point on a slab in our DFT code, with a search for lower electronic states, 2 runs (80 to 94 atoms): 156 to 320 s each on 16 vCPUs (AMD EPYC, Intel Xeon).", "optB88-vdW single point on a slab in our DFT code, with a search for lower electronic states, 2 runs (80 to 94 atoms): 54 to 55 s each on 16 vCPUs (AMD EPYC).", "RPBE single point on a slab in our DFT code, with a search for lower electronic states, 2 runs (80 to 94 atoms): 37 to 58 s each on 16 vCPUs (AMD EPYC).", "searches for saddles and their ends with a learned potential, and not DFT (94 atoms): 19 s on one shared H100.", "rev-vdW-DF2 force constants of an adsorbate by finite differences in our DFT code, 3 runs (94 atoms): 624 to 1,354 s each on 16 vCPUs (AMD EPYC, Intel Xeon)."]}